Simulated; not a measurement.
{"formula": "Cs2KCuF6", "space_group": "Fm-3m", "property": "electric field gradients and quadrupole couplings", "method": {"name": "r²SCAN", "program": "dft", "known_error": "In our tests on 74 crystals, none a known magnet or with a U, 83 quadrupole couplings lay typically 10% from the measured ones, but small ones can be far off, and in four salts with nearly degenerate d orbitals Fe's Mössbauer splittings were mostly 1.6 to 3 times too large."}, "notes": ["The gradients are for atoms at rest. Vzz is the tensor's principal value of largest size. A coupling is the size of eQVzz/h, for the isotope's tabulated quadrupole moment Q (Stone, IAEA, INDC(NDS)-0833, 2021).", "The gradients are those of the magnetic state, whose order, uneven filling of the orbitals or slight distortion can give a site a gradient or an asymmetry that the structure's symmetry forbids. Where it makes a site's atoms differ, the largest is given. An NQR line leaves out the hyperfine field of that order, which would split it.", "The remaining notes are on the crystal's structure and ground state.", "r²SCAN can choose the wrong magnetic order, or give one to a crystal that really has none."], "caution": "The crystal's structure or ground state is in some doubt; see the notes after the results.", "values": {"sites": {"Cs": {"Vzz_1e21_V_per_m2": 0.0}, "K": {"Vzz_1e21_V_per_m2": 0.007, "asymmetry": 0.0, "isotope": "39K", "quadrupole_coupling_size_MHz": 0.011, "highest_NQR_line_MHz": 0.005}, "Cu": {"Vzz_1e21_V_per_m2": 0.0}, "F": {"Vzz_1e21_V_per_m2": 12.3, "asymmetry": 0.0, "Vzz_axis": "along ⟨100⟩ (towards a neighbouring Cu)"}}}, "structure": {"cell": {"a": 8.947}, "sites": [["Cs", "8c", 0.25, 0.25, 0.25], ["K", "4a", 0, 0, 0], ["Cu", "4b", 0.5, 0.5, 0.5], ["F", "24e", 0.2874, 0, 0]], "relaxed_in": "r²SCAN", "starting_structure": "a calculated one from the Materials Project"}, "ground_state": {"method": "r²SCAN", "program": "dft", "energy_above_hull_meV_per_atom": 0, "magnetic_order": "antiferromagnetic"}, "notes_on_the_results": {"notes": ["Among the atoms of F, Vzz lies along 3 different directions.", "By Löwdin's projections, F's p orbital along the axis of Vzz holds 1.78 electrons, and the two across it 1.93 each on average. These counts move charge from anions to cations, so they compare only between sites with like neighbours, and to about 0.03 electron. In our tests an imbalance of under 0.2 electron followed the gradient poorly.", "The remaining notes are on the crystal's structure and ground state.", "Without a U, the gap in r²SCAN of a compound with moments on an open d shell can be several times too narrow."]}, "run_times": {"this_property": ["r²SCAN single point with electric field gradients (20 atoms, 108 k-points, spin-polarised): 13 s on 16 vCPUs (AMD EPYC).", "r²SCAN single point (20 atoms, 108 k-points, spin-polarised): 17 s on 16 vCPUs (AMD EPYC).", "Together these used 8.0 vCPU-minutes."]}}